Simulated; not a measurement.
{"material": "amorphous Si₀.₉Hf₀.₁O₂ on monolayer MoTe₂", "family": "amorphous insulators on monolayer channels", "design": {"channel": "MoTe2", "host": "Si", "guest": "Hf", "share": 0.1, "nitrogen": 0}, "what": "one periodic stack of amorphous Si₀.₉Hf₀.₁O₂ and monolayer MoTe₂, with two interfaces", "formula": "Hf5Mo12H8O108Si47Te24", "method": "A stack is periodic, with one perfect trigonal prismatic sheet of 12 formula units between the two faces of a film of the insulator. The film was melted and quenched alone by the learned potential PET-MAD, with every mass set to 25 u, and four hydrogens on each face, which extra anions balance (two H₂O in an oxide). Restraints kept it within 21 Å, the anions apart, and each hydrogen on an anion near its face. That potential, with D3's dispersion, laid the sheet on the film and set the stack's height. Then r²SCAN+rVV10 relaxed its atoms for up to about eight steps at Γ, and r²SCAN at one other k-point lined up the sheet and the film's middle by the potentials at their atoms. The insulator's edges are medians over 6 cells of the glass alone, which PET-MAD quenched and r²SCAN relaxed. They are from PBE0 with 1/ε∞ of exact exchange, in one snapshot of PET-MAD's zero-point and 300 K vibrations. The sheet is cut from the 2H crystal, as r²SCAN+rVV10 relaxes that. Its edges are the free sheet's in HSE06, each moved as spin–orbit coupling moves r²SCAN's. The code is our DFT code, but for the crystal, the spin–orbit shifts and the glass's ε∞, which are VASP's.", "check_against_measurements": {"summary": "This method failed its check, against 20 barriers for holes by photoemission on MoS₂ and WS₂ of one or more layers. A change of insulator was 1.31 eV off (root mean square), where 0.5 was allowed and predicting no change gives 1.28. The values were 1.0 eV off, and the worst, one each of TiO₂ and ZnO, 2.5 eV. Three changes of channel on silica were 0.95 eV off, against 0.57. Six conduction edges by internal photoemission were from 0.4 eV too low to 1.4 eV too high. These figures are from before hydrogen was tethered to the anions in the melt. The channel's gap, which the barrier for electrons subtracts, is unchecked, as are the density, the permittivity and the bonds.", "properties": {}}, "caveats": ["The barriers rest on the dipoles of the film's faces, which the potential and the assumed amount of hydrogen set, and the standard errors leave that out. The potential feels no long-range field, and nothing keeps a film unpolarised. So a stack's barriers are for the film's middle, between faces whose own can differ by 2 eV. An insulator that is grown on a sheet may meet it quite differently, and its screening of the sheet's gap isn't included.", "A stack has a gap if r²SCAN gives it over 0.3 eV at its one k-point. The others are averaged in, and the mean is unsound if they are the majority.", "By our own rule, a cell is partly crystallised if its cations' strongest Bragg peak is over half a perfect crystal's. Glassy ones have 0.15 to 0.4 of it, and some lie between.", "The hybrid's gaps of these glasses can miss those of real films by about 2 eV either way. Silica's is 9.9 eV against a measured 8.9 (Afanas'ev and Stesmans, 2000).", "The quick quench leaves defects in some films, such as molecules of water, or silicon with under four anions."], "against_photoemission": "This very pair wasn't compared. In the check's SiO₂ on multilayer MoTe₂, the insulator's conduction edge over the channel's valence edge is 0.28 eV below one group's measured value. This design may miss by another amount.", "this_stack": {"electron_barrier_ev": 1.986, "hole_barrier_ev": 5.772, "r2scan_gap_at_one_k_point_ev": 1.523}, "mean_of_all_stacks": {"electron_barrier_ev": 2.294, "hole_barrier_ev": 5.465, "percent_with_a_gap": 100.0}, "partly_crystallised": false, "strongest_bragg_peak_of_the_cations": 0.208, "closest_pair_across_without_hydrogen": {"atoms": "Te–O", "angstrom": 3.13}, "hydrogens_on_no_anion": 0, "quench_ps": 13.8, "structure_from_learned_potential": {"lattice_angstrom": [[12.271, 0.0, 0.0], [-6.135, 10.627, 0.0], [0.0, 0.0, 26.651]], "sites_fractional": [["Mo", 0.1745, 0.672, 0.0663], ["Te", 0.8404, 0.3381, 0.9986], ["Te", 0.842, 0.3408, 0.1335], ["Mo", 0.3409, 0.0049, 0.0675], ["Te", 0.0081, 0.6718, 0.9984], ["Te", 0.0078, 0.6726, 0.1333], ["Mo", 0.1757, 0.1729, 0.0663], ["Te", 0.8415, 0.8389, 0.9981], ["Te", 0.8406, 0.8368, 0.1316], ["Mo", 0.3417, 0.5052, 0.0663], ["Te", 0.0091, 0.1731, 0.999], ["Te", 0.0087, 0.1742, 0.1326], ["Mo", 0.5089, 0.8393, 0.0666], ["Te", 0.1752, 0.5056, 0.9987], ["Te", 0.1746, 0.5052, 0.1336], ["Mo", 0.5078, 0.3384, 0.0671], ["Te", 0.1766, 0.0067, 0.9987], ["Te", 0.1735, 0.0054, 0.1339], ["Mo", 0.6735, 0.6708, 0.0654], ["Te", 0.3422, 0.3385, 0.9988], ["Te", 0.3414, 0.3392, 0.1344], ["Mo", 0.8415, 0.0062, 0.0656], ["Te", 0.5073, 0.6722, 0.9986], ["Te", 0.5085, 0.6716, 0.1334], ["Mo", 0.6758, 0.1724, 0.067], ["Te", 0.3416, 0.8394, 0.9995], ["Te", 0.3417, 0.8376, 0.1343], ["Mo", 0.8408, 0.5059, 0.066], ["Te", 0.5079, 0.1701, 0.0009], ["Te", 0.5087, 0.172, 0.1348], ["Mo", 0.0092, 0.8393, 0.0654], ["Te", 0.6728, 0.5032, 0.9986], ["Te", 0.6747, 0.5061, 0.1339], ["Mo", 0.0079, 0.3399, 0.0659], ["Te", 0.6745, 0.006, 0.9988], ["Te", 0.6762, 0.0059, 0.1337], ["Si", 0.1941, 0.1523, 0.701], ["Si", 0.5443, 0.7765, 0.4837], ["Si", 0.3896, 0.8887, 0.5339], ["O", 0.572, 0.6687, 0.5096], ["Si", 0.0736, 0.7214, 0.7783], ["O", 0.2281, 0.826, 0.3966], ["O", 0.9708, 0.5744, 0.5513], ["O", 0.2746, 0.097, 0.6714], ["Si", 0.1974, 0.5513, 0.7798], ["O", 0.4931, 0.9586, 0.3634], ["O", 0.601, 0.9368, 0.6799], ["Si", 0.7417, 0.1513, 0.8536], ["Si", 0.3939, 0.6295, 0.6218], ["Si", 0.6198, 0.2078, 0.6427], ["O", 0.0949, 0.8577, 0.3235], ["O", 0.5693, 0.1922, 0.3601], ["O", 0.2877, 0.6633, 0.6431], ["Si", 0.6443, 0.8509, 0.7092], ["O", 0.7279, 0.7975, 0.6805], ["O", 0.2971, 0.8831, 0.6808], ["Si", 0.9524, 0.0663, 0.6298], ["Si", 0.6489, 0.0625, 0.3424], ["Si", 0.3204, 0.2305, 0.5101], ["O", 0.6404, 0.1292, 0.5932], ["O", 0.9443, 0.3346, 0.7304], ["O", 0.9004, 0.2867, 0.2503], ["O", 0.1497, 0.867, 0.7973], ["O", 0.8705, 0.5745, 0.3885], ["Hf", 0.3666, 0.7422, 0.3725], ["O", 0.6871, 0.1367, 0.4916], ["O", 0.5834, 0.7543, 0.8231], ["O", 0.9738, 0.1852, 0.8014], ["O", 0.6949, 0.0644, 0.4007], ["O", 0.3278, 0.0154, 0.3339], ["O", 0.9155, 0.5061, 0.6765], ["O", 0.8723, 0.1063, 0.4669], ["O", 0.731, 0.9254, 0.757], ["O", 0.0358, 0.2039, 0.3157], ["Si", 0.8072, 0.9696, 0.4947], ["O", 0.9282, 0.9232, 0.6192], ["O", 0.9691, 0.3418, 0.6346], ["O", 0.8198, 0.2671, 0.8139], ["Si", 0.4796, 0.4033, 0.4162], ["Si", 0.2795, 0.4635, 0.4142], ["Si", 0.9327, 0.0972, 0.8522], ["Si", 0.9256, 0.8225, 0.4559], ["Si", 0.2564, 0.4389, 0.5326], ["O", 0.2492, 0.5578, 0.3828], ["O", 0.4023, 0.2337, 0.5589], ["O", 0.5344, 0.2713, 0.8133], ["O", 0.3584, 0.5524, 0.568], ["Hf", 0.8805, 0.1274, 0.2797], ["O", 0.8535, 0.1479, 0.8865], ["O", 0.854, 0.4836, 0.4785], ["O", 0.7948, 0.1964, 0.33], ["O", 0.2221, 0.4856, 0.7312], ["Si", 0.6062, 0.1546, 0.5331], ["O", 0.1602, 0.0765, 0.7551], ["O", 0.9059, 0.9168, 0.4904], ["O", 0.632, 0.4878, 0.4186], ["Si", 0.0417, 0.9349, 0.3553], ["Si", 0.6493, 0.623, 0.5454], ["O", 0.0684, 0.1255, 0.6709], ["O", 0.565, 0.4759, 0.5618], ["O", 0.355, 0.0421, 0.7526], ["Si", 0.2534, 0.7746, 0.6381], ["O", 0.4801, 0.2668, 0.898], ["Si", 0.8524, 0.3328, 0.2988], ["Si", 0.4418, 0.0586, 0.3743], ["O", 0.682, 0.8778, 0.4627], ["Si", 0.4237, 0.3303, 0.3071], ["O", 0.3429, 0.327, 0.8342], ["O", 0.4989, 0.7463, 0.3296], ["Si", 0.9962, 0.3033, 0.5804], ["O", 0.0556, 0.1108, 0.8798], ["O", 0.6957, 0.7767, 0.2739], ["O", 0.817, 0.0458, 0.6448], ["O", 0.2638, 0.4745, 0.474], ["O", 0.8995, 0.8819, 0.3349], ["Hf", 0.229, 0.9414, 0.4561], ["O", 0.7277, 0.3461, 0.2882], ["O", 0.5437, 0.8478, 0.237], ["Si", 0.9605, 0.4608, 0.513], ["O", 0.0796, 0.4349, 0.8098], ["O", 0.8295, 0.9477, 0.8437], ["O", 0.1274, 0.4146, 0.5588], ["Si", 0.9567, 0.3069, 0.7882], ["O", 0.4453, 0.74, 0.4389], ["Si", 0.8139, 0.7846, 0.6366], ["Si", 0.4701, 0.66, 0.7835], ["O", 0.886, 0.014, 0.2316], ["O", 0.7449, 0.2661, 0.6754], ["Si", 0.8948, 0.365, 0.6791], ["Si", 0.9746, 0.6575, 0.6705], ["Si", 0.2281, 0.8622, 0.3369], ["O", 0.394, 0.5282, 0.6627], ["O", 0.2523, 0.3049, 0.5315], ["O", 0.6552, 0.0076, 0.8327], ["O", 0.8517, 0.2973, 0.4256], ["O", 0.0603, 0.5027, 0.4676], ["Si", 0.7557, 0.6003, 0.3928], ["Si", 0.6954, 0.9034, 0.8152], ["O", 0.8742, 0.6951, 0.6483], ["O", 0.0445, 0.9002, 0.416], ["O", 0.4961, 0.8465, 0.5259], ["O", 0.7698, 0.6229, 0.5193], ["Hf", 0.6482, 0.9481, 0.6084], ["O", 0.4443, 0.3161, 0.3665], ["Si", 0.7795, 0.1544, 0.4448], ["O", 0.2726, 0.8377, 0.4964], ["Si", 0.5468, 0.3373, 0.5685], ["O", 0.8785, 0.7349, 0.2567], ["Si", 0.3336, 0.4563, 0.715], ["O", 0.9721, 0.6362, 0.8214], ["O", 0.493, 0.472, 0.2857], ["O", 0.5949, 0.3183, 0.6229], ["O", 0.1964, 0.3192, 0.3906], ["Hf", 0.948, 0.4714, 0.4067], ["Si", 0.4026, 0.2383, 0.8436], ["O", 0.1017, 0.7132, 0.6369], ["O", 0.9979, 0.1722, 0.5838], ["O", 0.4627, 0.0415, 0.5293], ["O", 0.2721, 0.7735, 0.3118], ["Si", 0.2336, 0.0158, 0.7857], ["Si", 0.1623, 0.2263, 0.3424], ["O", 0.5907, 0.0947, 0.2849], ["O", 0.4375, 0.517, 0.7631], ["O", 0.9571, 0.4405, 0.333], ["Si", 0.8021, 0.7574, 0.3011], ["O", 0.7264, 0.437, 0.8739], ["O", 0.5113, 0.7372, 0.7315], ["O", 0.6247, 0.2943, 0.5307], ["O", 0.281, 0.3054, 0.7108], ["O", 0.6995, 0.9727, 0.3122], ["O", 0.1292, 0.0839, 0.358], ["O", 0.335, 0.6277, 0.8082], ["O", 0.4259, 0.4982, 0.4075], ["Si", 0.8929, 0.6132, 0.5118], ["O", 0.0051, 0.7187, 0.7263], ["O", 0.3953, 0.0627, 0.4295], ["O", 0.5242, 0.759, 0.6135], ["O", 0.4191, 0.3166, 0.4653], ["O", 0.2896, 0.0938, 0.8379], ["O", 0.2311, 0.0867, 0.4921], ["O", 0.1618, 0.6593, 0.7677], ["O", 0.6518, 0.1924, 0.8826], ["O", 0.497, 0.1064, 0.6713], ["O", 0.7612, 0.9669, 0.5508], ["O", 0.8021, 0.729, 0.4252], ["O", 0.2737, 0.2733, 0.3005], ["O", 0.481, 0.2507, 0.2782], ["O", 0.3331, 0.8538, 0.5895], ["O", 0.714, 0.7167, 0.5915], ["O", 0.904, 0.3249, 0.5405], ["Si", 0.589, 0.2231, 0.2982], ["O", 0.7252, 0.6347, 0.3371], ["O", 0.9896, 0.7514, 0.4862], ["Si", 0.6019, 0.8288, 0.2888], ["Si", 0.6098, 0.2949, 0.8672], ["Si", 0.3551, 0.0315, 0.692], ["H", 0.9601, 0.7478, 0.266], ["H", 0.5009, 0.8951, 0.2417], ["H", 0.8549, 0.934, 0.2152], ["H", 0.5735, 0.5311, 0.3003], ["H", 0.3826, 0.397, 0.8105], ["H", 0.8846, 0.6036, 0.8138], ["H", 0.1352, 0.1696, 0.8645], ["H", 0.8098, 0.4495, 0.8778]]}, "structure_after_r2scan": {"lattice_angstrom": [[12.271, 0.0, 0.0], [-6.135, 10.627, 0.0], [0.0, 0.0, 26.651]], "sites_fractional": [["Mo", 0.2102, 0.7002, 0.0678], ["Te", 0.8763, 0.3681, 0.0008], ["Te", 0.8787, 0.3732, 0.1347], ["Mo", 0.376, 0.0359, 0.069], ["Te", 0.045, 0.702, 0.9995], ["Te", 0.0437, 0.7026, 0.1345], ["Mo", 0.2103, 0.2007, 0.068], ["Te", 0.8776, 0.8696, 1.0], ["Te", 0.8773, 0.8663, 0.1312], ["Mo", 0.3757, 0.5354, 0.0679], ["Te", 0.0448, 0.2041, 0.0006], ["Te", 0.0442, 0.204, 0.1349], ["Mo", 0.5457, 0.8694, 0.0689], ["Te", 0.2109, 0.5357, 0.9996], ["Te", 0.211, 0.536, 0.1362], ["Mo", 0.5454, 0.37, 0.0685], ["Te", 0.2138, 0.0377, 0.9994], ["Te", 0.2092, 0.035, 0.1362], ["Mo", 0.7081, 0.6982, 0.0665], ["Te", 0.3774, 0.3687, 0.0009], ["Te", 0.3767, 0.3686, 0.1355], ["Mo", 0.8766, 0.0375, 0.0675], ["Te", 0.5423, 0.7024, 0.0002], ["Te", 0.5446, 0.6998, 0.135], ["Mo", 0.7118, 0.2008, 0.0694], ["Te", 0.3784, 0.8699, 0.0015], ["Te", 0.3763, 0.8678, 0.1354], ["Mo", 0.8754, 0.5373, 0.0669], ["Te", 0.5458, 0.2014, 0.0031], ["Te", 0.5447, 0.2027, 0.1365], ["Mo", 0.0483, 0.8706, 0.0665], ["Te", 0.708, 0.5334, 0.999], ["Te", 0.7107, 0.5362, 0.1358], ["Mo", 0.046, 0.3718, 0.0679], ["Te", 0.709, 0.0351, 0.0008], ["Te", 0.7123, 0.0353, 0.137], ["Si", 0.1861, 0.145, 0.7013], ["Si", 0.5364, 0.7723, 0.4844], ["Si", 0.3826, 0.885, 0.534], ["O", 0.5618, 0.6628, 0.51], ["Si", 0.0659, 0.7149, 0.7767], ["O", 0.2244, 0.8231, 0.396], ["O", 0.9549, 0.5635, 0.5514], ["O", 0.2656, 0.0894, 0.671], ["Si", 0.189, 0.5436, 0.7794], ["O", 0.4892, 0.9589, 0.3642], ["O", 0.5906, 0.9293, 0.6776], ["Si", 0.7368, 0.1431, 0.8543], ["Si", 0.3844, 0.6205, 0.6216], ["Si", 0.6107, 0.2, 0.6423], ["O", 0.0922, 0.8555, 0.3231], ["O", 0.5633, 0.197, 0.362], ["O", 0.2793, 0.6562, 0.6425], ["Si", 0.6345, 0.8445, 0.7078], ["O", 0.7175, 0.7902, 0.6787], ["O", 0.2869, 0.8749, 0.6803], ["Si", 0.9438, 0.0594, 0.6302], ["Si", 0.6444, 0.0579, 0.3406], ["Si", 0.312, 0.2249, 0.5097], ["O", 0.633, 0.124, 0.5921], ["O", 0.9357, 0.3309, 0.7306], ["O", 0.8959, 0.2828, 0.2496], ["O", 0.1405, 0.8594, 0.7966], ["O", 0.862, 0.5652, 0.3885], ["Hf", 0.3601, 0.7404, 0.3738], ["O", 0.6768, 0.1302, 0.49], ["O", 0.5775, 0.7475, 0.8208], ["O", 0.9673, 0.1789, 0.799], ["O", 0.692, 0.0576, 0.3989], ["O", 0.3237, 0.0152, 0.335], ["O", 0.9066, 0.5003, 0.6757], ["O", 0.864, 0.1, 0.4673], ["O", 0.7219, 0.9192, 0.7549], ["O", 0.022, 0.1961, 0.3177], ["Si", 0.8003, 0.9624, 0.494], ["O", 0.921, 0.9171, 0.6191], ["O", 0.9592, 0.3349, 0.6347], ["O", 0.8137, 0.2609, 0.8149], ["Si", 0.4694, 0.3975, 0.4159], ["Si", 0.2704, 0.4586, 0.4139], ["Si", 0.9283, 0.0889, 0.8497], ["Si", 0.9171, 0.8133, 0.4544], ["Si", 0.2457, 0.4312, 0.5321], ["O", 0.2411, 0.5556, 0.3836], ["O", 0.3928, 0.227, 0.5587], ["O", 0.53, 0.2575, 0.8133], ["O", 0.3476, 0.5447, 0.5675], ["Hf", 0.8738, 0.1207, 0.2766], ["O", 0.8507, 0.1389, 0.8847], ["O", 0.8414, 0.4724, 0.478], ["O", 0.7897, 0.191, 0.329], ["O", 0.2139, 0.4777, 0.7308], ["Si", 0.5984, 0.1501, 0.5323], ["O", 0.1531, 0.0697, 0.7552], ["O", 0.8982, 0.9089, 0.4886], ["O", 0.6221, 0.4795, 0.4158], ["Si", 0.0351, 0.9294, 0.3547], ["Si", 0.6388, 0.6157, 0.5451], ["O", 0.0597, 0.1184, 0.6713], ["O", 0.5544, 0.4697, 0.5631], ["O", 0.3463, 0.0338, 0.7519], ["Si", 0.2448, 0.7673, 0.6375], ["O", 0.4743, 0.259, 0.8975], ["Si", 0.8488, 0.3279, 0.2982], ["Si", 0.4396, 0.0604, 0.3747], ["O", 0.6737, 0.8711, 0.4624], ["Si", 0.4112, 0.325, 0.3079], ["O", 0.3365, 0.3125, 0.8298], ["O", 0.4955, 0.7441, 0.334], ["Si", 0.9861, 0.2958, 0.5806], ["O", 0.0511, 0.0981, 0.8751], ["O", 0.6861, 0.7698, 0.2748], ["O", 0.8069, 0.0369, 0.6441], ["O", 0.2525, 0.4676, 0.4737], ["O", 0.8923, 0.8735, 0.3353], ["Hf", 0.224, 0.9374, 0.4553], ["O", 0.7257, 0.3454, 0.29], ["O", 0.5195, 0.8253, 0.2396], ["Si", 0.948, 0.4517, 0.513], ["O", 0.0725, 0.4281, 0.8099], ["O", 0.8252, 0.9396, 0.8402], ["O", 0.117, 0.4066, 0.5588], ["Si", 0.949, 0.3004, 0.7884], ["O", 0.4341, 0.7372, 0.4413], ["Si", 0.8061, 0.7784, 0.6357], ["Si", 0.4624, 0.6547, 0.7822], ["O", 0.8986, 0.0073, 0.2366], ["O", 0.7357, 0.2594, 0.6751], ["Si", 0.8855, 0.3591, 0.6793], ["Si", 0.9674, 0.6517, 0.6692], ["Si", 0.2259, 0.862, 0.3362], ["O", 0.3841, 0.5189, 0.662], ["O", 0.2421, 0.2976, 0.5311], ["O", 0.6504, 0.0006, 0.8317], ["O", 0.8449, 0.2906, 0.4253], ["O", 0.051, 0.4967, 0.4687], ["Si", 0.7475, 0.5922, 0.3907], ["Si", 0.6898, 0.8969, 0.8137], ["O", 0.8657, 0.6882, 0.6472], ["O", 0.0378, 0.8911, 0.4153], ["O", 0.493, 0.8462, 0.5273], ["O", 0.7549, 0.6106, 0.5174], ["Hf", 0.6384, 0.9382, 0.6067], ["O", 0.4252, 0.3055, 0.3677], ["Si", 0.7716, 0.1474, 0.4438], ["O", 0.2656, 0.8331, 0.4965], ["Si", 0.5371, 0.3308, 0.5687], ["O", 0.8703, 0.7328, 0.2541], ["Si", 0.3256, 0.4487, 0.715], ["O", 0.9609, 0.6263, 0.8178], ["O", 0.4748, 0.4695, 0.2903], ["O", 0.5853, 0.3105, 0.6227], ["O", 0.1873, 0.3152, 0.3901], ["Hf", 0.9421, 0.4647, 0.4063], ["Si", 0.3988, 0.2274, 0.8431], ["O", 0.093, 0.7052, 0.6345], ["O", 0.9891, 0.1655, 0.5843], ["O", 0.4543, 0.0376, 0.5293], ["O", 0.2719, 0.7743, 0.3113], ["Si", 0.226, 0.0085, 0.7859], ["Si", 0.1507, 0.2195, 0.3423], ["O", 0.583, 0.0953, 0.2874], ["O", 0.4311, 0.5121, 0.762], ["O", 0.954, 0.4337, 0.3335], ["Si", 0.7957, 0.7525, 0.2996], ["O", 0.7205, 0.4259, 0.8748], ["O", 0.5013, 0.7311, 0.7299], ["O", 0.616, 0.2897, 0.5303], ["O", 0.2734, 0.2981, 0.7102], ["O", 0.6903, 0.9672, 0.309], ["O", 0.1203, 0.0785, 0.3595], ["O", 0.3273, 0.6222, 0.8069], ["O", 0.4172, 0.4943, 0.4085], ["Si", 0.8789, 0.6021, 0.5109], ["O", 0.0038, 0.7181, 0.7236], ["O", 0.3905, 0.0584, 0.4303], ["O", 0.5157, 0.7483, 0.6127], ["O", 0.413, 0.3136, 0.4662], ["O", 0.2838, 0.0835, 0.8381], ["O", 0.2232, 0.0814, 0.4912], ["O", 0.1503, 0.6488, 0.7663], ["O", 0.6454, 0.181, 0.8833], ["O", 0.4876, 0.097, 0.6702], ["O", 0.7555, 0.959, 0.5503], ["O", 0.7933, 0.7202, 0.4239], ["O", 0.261, 0.2649, 0.3001], ["O", 0.4781, 0.2545, 0.2797], ["O", 0.3268, 0.8485, 0.5895], ["O", 0.7091, 0.7126, 0.5897], ["O", 0.8929, 0.3156, 0.5405], ["Si", 0.5853, 0.2258, 0.3], ["O", 0.7213, 0.6274, 0.3349], ["O", 0.977, 0.74, 0.4858], ["Si", 0.5907, 0.8193, 0.2893], ["Si", 0.6045, 0.2844, 0.8681], ["Si", 0.3458, 0.0236, 0.6916], ["H", 0.9504, 0.7392, 0.2606], ["H", 0.4412, 0.8248, 0.2444], ["H", 0.891, 0.9419, 0.2141], ["H", 0.5623, 0.5259, 0.2983], ["H", 0.3828, 0.3904, 0.8109], ["H", 0.9061, 0.6546, 0.8307], ["H", 0.1315, 0.1664, 0.8645], ["H", 0.8041, 0.4421, 0.867]]}, "definitions": "The barrier for holes is the channel's valence edge less the insulator's, and that for electrons is the insulator's conduction edge less the channel's. By our own rule, the glass's valence edge passes over one filled level for every 20 anions, which in oxides usually puts it 0.2 to 0.7 eV under the highest, and with nitrogen can put it further. Its conduction edge passes over up to as many empty levels that are spread over fewer than ten atoms.", "run_times": ["r²SCAN and HSE06 on the channel in our DFT code, 2 runs (3 to 12 atoms): 17 to 235 s each on 16 vCPUs (AMD EPYC, Intel Xeon).", "melt, quench and vibrations of the glass with PET-MAD, 6 runs (114 atoms): 2,569 to 2,647 s each on 4 vCPUs (AMD EPYC).", "r²SCAN relaxation of the glass in our DFT code, 6 runs (114 atoms): 123 to 323 s each on 16 vCPUs (AMD EPYC, Intel Xeon).", "levels of the glass in our DFT code, once with HSE06 and twice with dielectric-dependent PBE0, 6 runs (114 atoms): 223 to 369 s each on 16 vCPUs (AMD EPYC, Intel Xeon).", "melt and quench of the film with PET-MAD, 16 runs (168 atoms): 1,228 to 3,355 s each on 4 vCPUs (AMD EPYC, Intel Xeon).", "relaxation of the sheet on the film with PET-MAD and D3, 16 runs (204 atoms): 530 to 1,029 s each on 4 vCPUs (AMD EPYC, Intel Xeon).", "r²SCAN+rVV10 relaxation of the stack in our DFT code, 16 runs (204 atoms): 97 to 325 s each on 16 vCPUs (AMD EPYC, Intel Xeon)."]}